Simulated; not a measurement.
{"formula": "HfS2", "space_group": "R-3m", "property": "point defect", "of": {"defect": "Zr on Hf's site"}, "method": {"name": "r²SCAN+rVV10 supercell at one k-point, searched from several starting structures in PBEsol, corrected for its size, and set against HSE06's band edges", "program": "VASP 6.6.1, with our DFT code for the band edges and the permittivity, and pydefect 0.10.1 for the correction", "known_error": "This sort of defect wasn't checked systematically, but donors' levels deeper than 0.1 eV were 0.4 eV from measured ones on average, and anion vacancies' 0.6 eV; formation energies were 0.5 eV off for Schottky and Frenkel pairs, nearly all in halides, and a like calculation of neutral oxygen vacancies was 0.8 eV off."}, "notes": ["Charges from +2 to −2 were calculated, in a supercell of 48 atoms whose images lie 9.6 Å apart. There, at one mean-value k-point, away from Γ, VASP relaxed 14 defect structures with PBEsol, and then, with r²SCAN+rVV10, the best at each charge that the defect held. A relaxation stops, often at its first step in the second functional, once it is predicted to gain under 4 meV more in the first or 8 meV in the second, and that gain is counted. One that runs out of steps may have up to 50 meV left. The size correction (after Kumagai and Oba) uses a static permittivity of 5 to 36 by axis.", "Where Zr has a partly filled d or f shell, its levels are less sure, since r²SCAN misplaces such a shell.", "An electron that might trap itself beside it wasn't sought. Only the nearest neighbours are listed, so longer bonds may be left out.", "The remaining notes are on the crystal's structure and ground state.", "The gap in r²SCAN+rVV10 is typically 20 to 30% too narrow, by our tests."], "caution": "Some of these results are doubtful; see the notes after them.", "values": {"host_band_gap_eV": 1.82, "stable_charges": [0], "transition_levels": [], "formation_energy_with_fermi_level_at_valence_band_top_eV": {"0": 0.07}, "formation_energy_with_fermi_level_in_mid_gap_eV": 0.07, "growth_for_these_energies": {"favours_the_defect": "most", "chemical_potentials_from_elements_at_0_K_eV": {"Zr": -4.7, "Hf": -4.7}, "in_equilibrium_with": ["solid Hf₂ZrS₆ from our own calculations"]}}, "structure": {"cell": {"a": 3.632, "c": 35.655}, "sites": [["Hf", "6c", 0, 0, 0.0824], ["S", "6c", 0, 0, 0.2106], ["S", "6c", 0, 0, 0.3755]], "relaxed_in": "r²SCAN+rVV10", "starting_structure": "a calculated one from the Alexandria database"}, "ground_state": {"method": "r²SCAN+rVV10", "program": "our DFT code", "energy_above_hull_meV_per_atom": 0, "magnetic_order": "none"}, "notes_on_the_results": {"notes": ["Aligned by the mean electrostatic potential, HSE06's valence-band top lies 0.31 eV below r²SCAN+rVV10's, and its conduction-band bottom 0.19 eV above r²SCAN+rVV10's, whose gap is 1.32 eV with the supercell's settings. These values leave out spin–orbit coupling, which hardly changes the ground state's gap. Unless it is said below, a deep level stays put while those edges move, so its depth changes by that edge's shift.", "The defect is neutral at every Fermi level, with no level in the gap.", "At a charge of 0, it has 6 S at 2.56 Å, where Hf had 6 S at 2.54 Å.", "With the Fermi level at the valence-band top, the formation energy is 1.56 eV at a charge of +2. By these runs that charge is never stable, and in a larger cell the defect may not keep it."]}, "run_times": {"this_property": ["Our DFT code, r²SCAN single point, 2 runs (6 atoms): 6 s (100 k-points) and 9 s (338 k-points) on 4 vCPUs (AMD EPYC).", "Our DFT code, r²SCAN single point with band energies, 4 runs (6 atoms): from 6 s (100 k-points, bands at 39 k-points) to 9 s (100 k-points, bands at 61 k-points) on 4 vCPUs (AMD EPYC), summing to 29 s.", "Our DFT code, HSE06 single point with band energies, 2 runs (6 atoms, 128 k-points): 23 s (bands at 1 k-point) and 40 s (bands at 2 k-points) on 16 vCPUs (AMD EPYC).", "Our DFT code, r²SCAN DFPT Γ-point phonons, permittivity and Born charges with their ground state (6 atoms, 128 k-points, further k-points of its own for the field's response): 25 s on 16 vCPUs (AMD EPYC).", "pydefect, finite-size charge corrections, 17 runs: 2 to 5 s each on 4 vCPUs (AMD EPYC), summing to 57 s.", "Its runs, timed or not, include those on the perfect crystal, and any on an element, but not those behind its hull of competing phases."]}}